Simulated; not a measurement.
{"property": "XPS core-level shifts at a defect", "host": "monoclinic HfO₂", "formula": "HfO2", "space_group": "P2_1/c", "defect": "N on a site of O next to S on a site of O", "symbol": "N_O–S_O(+1)", "charge": 1, "series": ["Core-level shifts of N in monoclinic HfO₂", "Core-level shifts of S in monoclinic HfO₂", "Core-level shifts of the host's atoms around a guest on a site of O next to S on a site of O in monoclinic HfO₂"], "method": "Every value is calculated by DFT, and not measured, in the plane-wave PAW program VASP 6.6.1. The cell has 144 sites, on a lattice from r²SCAN in our DFT code, with one mean-value k-point, a cutoff of 410 eV and the PAW files Hf_sv_GW, N, O and S_GW. The start is the lowest state of this charge in an earlier search of many sites, shapes and spins, in r²SCAN and HSE06. Its relaxation is in the meta-GGA r²SCAN, as a closed shell. That state's bonds, charges and core levels are used to choose at most three atoms, within 5.5 Å of the defect. On that structure, r²SCAN, the screened hybrid HSE06 and the GGA PBEsol give each one's binding energy as the difference of two total energies (ΔSCF), without and with a whole core hole. Its electron leaves the cell, the valence electrons relax, and the atoms and the other core electrons are held. The hole has no spin, and there is no spin–orbit coupling. Such an energy holds a constant of the PAW file, so only its shift is given, from a reference in the same supercell. Our own code aligns each cell with the perfect one by its far atoms' core levels, and takes out the potential of a charged defect's images, as Kumagai and Oba's point charges (Phys. Rev. B 89, 195205) in the crystal's calculated static permittivity. Bader charges are from critic2, with the smooth valence density summed in the whole density's basins, so they can differ from all-electron ones. The warm-ups start from neutral atoms' density, which in a charged cell draws a harmless warning from VASP's mixer (BRMIX).", "definitions": "A positive shift is to a higher binding energy. It's that between two peaks of one sample, with one Fermi level, in the limit of few defects. A defect that moves the Fermi level also moves all the peaks together, which isn't counted. A charged defect's own potential is counted, with no screening by free carriers or by a nearby defect of the other sign. The initial-state part is from the Kohn–Sham core level in the ground state, and the screening part is the rest, which is negative where the electrons screen the hole better than at the reference. The final state is the one that an SCF with a closed shell reached, and there are no satellites, widths or intensities. Few atoms lie beside a dilute defect, so a shift doesn't show that its peak could be seen. A small v is a vacancy.", "lab_check": "This method missed its lab check, whose mark was a mean miss of 25%. On 36 shifts of a host's atom with one or two known bonds changed, r²SCAN's mean miss was 0.63 eV, or 56% of the measured shifts' mean size (59% in HSE06 and 52% in PBEsol). Of the 34 that were measured at 0.3 eV or more, it gave 33 the right sign and 1 almost no shift, but it gave the smaller shift of Si–H in silicon the wrong sign. All are lines of O, C, Si, Ge or As, so no metal's line was checked, and none was measured at a lone defect in a bulk crystal. They are of the same bond at a surface, at an interface or in a film, where its strain, screening and charge differ. Our shift was too large in 13 of the 14 where our defect was charged (mostly O–H), and too small in 15 of the 22 where it was neutral. On 6 shifts between two forms of a guest, mostly in heavily doped or implanted samples, r²SCAN's mean miss was 2.55 eV (89%), with every sign right. Most of that miss is from two shifts in SiO₂ between forms of opposite charge, which it made about 2.5 times too large.", "known_error": "In our tests in r²SCAN, a cell about twice as large moved 35 shifts at 16 charged defects by a mean 0.02 eV (1.5% of their mean size) and at most 0.08, and 12 shifts at 6 neutral ones by a mean 0.04 eV (6%) and at most 0.15, at a deep defect in silicon. A cutoff of 600 eV with harder PAW files for the light elements moved 20 shifts by a mean 0.01 eV (0.7%). Like atoms' core levels in the perfect cells differ by up to 0.04 eV, and mostly by under 0.01, so a shift of under 0.1 eV means little. Searching 61 defects again, with three times the random moves, found a lower state at 7 of their 183 stable charges (4%).", "notes": ["A list of an atom's neighbours stops at twelve or fourteen, and may skip mere contacts, so more atoms can lie within its range of lengths.", "In our tests on a few gas molecules, the frozen core of this PAW file for S made S 2p shifts about 6% larger than all-electron ΔSCF's in PySCF.", "In our tests on a few gas molecules, this PAW file for Hf, with its frozen core, made Hf 4f shifts from the HfO₂ molecule's line about 0.3 eV (19%) larger than all-electron ΔSCF's in PySCF."], "lines": [{"line": "N 1s", "atom": "N1", "which": "the defect's own N", "neighbours_in_r²SCAN": "1 S at 1.72 Å and 3 Hf at 2.11 to 2.22 Å", "Bader_charge_in_r²SCAN_e": -1.38, "against": "the line of N_O(-1) in the same crystal", "shift_eV": {"r²SCAN": 1.96, "HSE06": 1.98, "PBEsol": 1.81}, "agreement_between_methods": "The three methods agree on the sign. They span 0.17 eV, or 9% of their mean size.", "parts_in_r²SCAN_eV": {"initial_state": 1.8, "screening": 0.16}, "alignment_and_images_included_in_r²SCAN_eV": 0.44, "reference_sites_in_r²SCAN": [{"neighbours": "4 Hf at 2.10 to 2.17 Å and 4 O at 2.57 to 2.70 Å", "Bader_charge_e": -1.7}]}, {"line": "S 2p", "atom": "S2", "which": "the defect's own S", "neighbours_in_r²SCAN": "1 N at 1.72 Å and 5 Hf at 2.42 to 3.27 Å", "Bader_charge_in_r²SCAN_e": -0.34, "against": "the line of S_O(0) in the same crystal", "shift_eV": {"r²SCAN": 2.12, "HSE06": 2.14, "PBEsol": 2.04}, "agreement_between_methods": "The three methods agree on the sign. They span 0.10 eV, or 5% of their mean size.", "parts_in_r²SCAN_eV": {"initial_state": 2.11, "screening": 0.01}, "alignment_and_images_included_in_r²SCAN_eV": 0.19, "reference_sites_in_r²SCAN": [{"neighbours": "5 Hf at 2.37 to 3.18 Å and 8 O at 2.68 to 3.00 Å", "Bader_charge_e": -1.11}]}, {"line": "Hf 4f", "atom": "Hf5", "which": "the Hf whose bonds the defect changes most, or one of several such, which is on or near a site of its own, 2.2 Å from the nearest part of the defect", "neighbours_in_r²SCAN": "5 O at 2.06 to 2.22 Å, 1 N at 2.22 Å and 1 S at 2.42 Å", "Bader_charge_in_r²SCAN_e": 2.51, "against": "the line of Hf in the perfect crystal", "shift_eV": {"r²SCAN": -0.17, "HSE06": -0.17, "PBEsol": -0.15}, "agreement_between_methods": "The three methods agree on the sign. They span 0.02 eV, or 12% of their mean size.", "parts_in_r²SCAN_eV": {"initial_state": 0.05, "screening": -0.22}, "alignment_and_images_included_in_r²SCAN_eV": 0.26, "reference_sites_in_r²SCAN": [{"neighbours": "7 O at 2.04 to 2.25 Å", "Bader_charge_e": 2.65}]}], "structure_in_r²SCAN": {"shape": "One N lies on a 3-fold site of O, with 1 S at 1.72 Å, 3 Hf at 2.11 to 2.22 Å and 2 O at 2.55 to 2.65 Å. One S lies between the sites, with 1 N at 1.72 Å, 3 Hf at 2.42 to 2.57 Å and 8 O at 2.61 to 3.05 Å. A 3-fold site of O is empty, 2.64 Å from the N and 1.28 Å from the S. Those two atoms are 1.72 Å apart. The empty site of O is of kind 2 of 2, which has 3 Hf at 2.04 to 2.14 Å in the perfect crystal. The site of O that holds N is of kind 2 of 2, which has 3 Hf at 2.04 to 2.14 Å in the perfect crystal.", "largest_force_eV_per_Å": 0.02, "triplet_above_the_closed_shell_at_this_structure_and_k_point_eV": 3.12, "nearest_and_most_shifted_atoms": {"columns": "atom, x, y and z (Å from the defect's middle), Bader charge (e), and initial-state shift (eV; Hf 4f, N 1s, O 1s and S 2p) from its own site in the perfect crystal, or for one of the defect's own atoms from its reference", "rows": ["N1 -0.170 0.650 1.254 -1.38 +1.80", "S2 -0.018 -0.502 -0.019 -0.34 +2.11", "Hf3 1.538 1.834 1.625 +2.61 +0.08", "Hf4 -1.460 -0.856 2.081 +2.59 +0.05", "Hf5 -1.145 1.585 -0.505 +2.51 +0.05", "Hf6 -0.603 -0.851 -3.219 +2.62 +0.43", "Hf7 2.165 -1.309 -0.923 +2.56 +0.24", "O8 -1.974 0.373 -2.150 -1.36 +0.47", "O9 1.161 -1.783 -2.739 -1.31 +0.42", "O10 0.738 2.422 -0.341 -1.30 +0.24", "O11 0.897 -2.923 -0.343 -1.28 +0.05", "O12 -2.670 0.291 0.465 -1.35 +0.06", "O13 0.595 0.710 -3.758 -1.31 +0.28", "O14 2.656 0.237 0.447 -1.34 +0.24", "O15 0.276 -1.954 2.391 -1.29 +0.15", "O16 -0.661 -0.123 3.938 -1.29 +0.13", "O17 -2.104 2.955 0.690 -1.33 +0.52", "O18 3.122 -2.289 0.678 -1.34 +0.39", "O19 3.571 -2.405 -1.973 -1.34 +0.39", "O20 -1.204 -2.269 -4.558 -1.33 +0.43", "Hf21 2.336 -3.369 -3.559 +2.66 +0.38"]}, "references": {"N_O(-1)": "One N lies on a 4-fold site of O, with 4 Hf at 2.10 to 2.17 Å and 4 O at 2.57 to 2.70 Å. The site of O that holds N is of kind 1 of 2, which has 4 Hf at 2.14 to 2.25 Å in the perfect crystal.", "S_O(0)": "One S lies 0.70 Å from a 3-fold site of O, with 4 Hf at 2.37 to 3.05 Å and 8 O at 2.68 to 3.00 Å. The site of O that holds S is of kind 2 of 2, which has 3 Hf at 2.04 to 2.14 Å in the perfect crystal."}, "primitive_cell_Å": ["5.1136 0.0000 -0.0068", "0.0000 5.1816 0.0000", "-0.8647 0.0000 5.2237"], "supercell_matrix": [[-1, 2, -1], [1, 2, 1], [2, -1, -1]], "nearest_image_Å": 12.4}, "run_times": ["r²SCAN relaxation in VASP, with core levels and a triplet's single point, 3 runs (144 atoms): 472 to 842 s each on 16 vCPUs (AMD EPYC).", "r²SCAN relaxation of the perfect cell in VASP, with core levels and Bader charges (144 atoms): 341 s on 16 vCPUs (AMD EPYC).", "r²SCAN single point in VASP, and its Bader charges in critic2, 4 runs (144 atoms): 207 to 348 s each on 16 vCPUs (AMD EPYC, Intel Xeon).", "r²SCAN single points without a core hole and with each, in VASP, from a semilocal warm-up, 5 runs (144 atoms): 305 to 891 s each on 16 vCPUs (AMD EPYC, Intel Xeon).", "HSE06 single point without a core hole, in VASP, from a semilocal warm-up, 4 runs (144 atoms): 1,096 to 1,598 s each on 16 vCPUs (AMD EPYC, Intel Xeon).", "HSE06 single point with a core hole, in VASP, from a semilocal warm-up, 8 runs (144 atoms): 1,254 to 2,159 s each on 16 vCPUs (AMD EPYC, Intel Xeon).", "PBEsol single points without a core hole and with each, in VASP, from a semilocal warm-up, 5 runs (144 atoms): 185 to 549 s each on 16 vCPUs (AMD EPYC).", "PBEsol single point without a core hole, in VASP, from a semilocal warm-up (144 atoms): 222 s on 16 vCPUs (AMD EPYC)."]}